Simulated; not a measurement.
{"formula": "Cs2US2Cl4", "space_group": "C2/m", "property": "refractive index and optical absorption", "method": {"name": "r²SCAN with spin–orbit coupling, by independent particles, with the shift that would give HSE06's gap without the coupling, and without excitons, local fields or phonons", "program": "dft", "known_error": "In our tests it missed 15 measured gaps of compounds of Tl, Pb or Bi by 0.4 eV on average, mostly too low, and eight refractive indices were 4% too high."}, "notes": ["Each transition is smeared by 0.1 eV, which limits how well an onset is placed.", "The remaining notes are on the crystal's structure and ground state.", "Where empty 5f levels set the gap, that in r²SCAN+rVV10 can be far narrower than a hybrid functional's, and we haven't tested it against measurement.", "With spin–orbit coupling a gap in r²SCAN+rVV10 is usually too narrow, so it needn't be nearer the real one than the gap without."], "caution": "Some of these results are doubtful; see the notes after them.", "values": {"refractive_index_at_long_wavelengths": 1.95, "electronic_permittivity": 3.8, "refractive_index_at_589_nm": 2.05, "refractive_index_at_589_nm_by_polarisation": {"at 32° from c": 1.92, "along b": 1.93, "at 32° from a": 2.28}, "birefringence_at_long_wavelengths": 0.293, "birefringence_at_589_nm": 0.36, "abbe_number": null, "onset_of_direct_absorption_at_1_per_μm_eV": 2.57, "onset_above_band_gap_eV": 0.07, "onset_of_direct_absorption_at_10_per_μm_eV": 4.04, "direct_absorption_at_589_nm_per_μm": 0, "efficiency_of_an_ideal_solar_cell_0.5_μm_thick_by_direct_absorption_percent": 10.6}, "structure": {"cell": {"a": 12.558, "b": 7.398, "c": 5.981, "beta": 90.61}, "sites": [["Cs", "4i", 0.3337, 0, 0.7347], ["U", "2a", 0, 0, 0], ["S", "4i", 0.153, 0, 0.2305], ["Cl", "8j", 0.0853, 0.2535, 0.7595]], "relaxed_in": "r²SCAN+rVV10", "starting_structure": "a calculated one, made by putting other elements into a structure from the Materials Project or the Crystallography Open Database and relaxing it with the learned potential PET-OMat"}, "ground_state": {"method": "r²SCAN+rVV10", "program": "dft", "energy_above_hull_meV_per_atom": 103, "magnetic_order": "none"}, "notes_on_the_results": {"notes": ["Every transition is moved up by 1.41 eV, which without the coupling would make the least direct gap 2.88 eV, as in HSE06. The coupling narrows r²SCAN's least direct gap by 0.31 eV, to 1.15 eV, which the shift makes 2.57 eV. It narrows r²SCAN's band gap by 0.33 eV, and the same change turns the 2.83 eV in HSE06 into 2.49 eV.", "The polarisations' onsets lie close together: their spread, from where one reaches 1 per μm to where all do, is 0.06 eV.", "Up to 10 eV, the mean ε₂, smoothed by 0.1 eV, has 6 peaks, of which the lowest in energy and the most prominent are 0.78 at 2.9 eV, 3.4 at 4.4 eV, 5.3 at 6.4 eV and 3.0 at 7.5 eV.", "The mean index rises by 0.1656 from 656 to 486 nm, for an Abbe number of 6.3, which doesn't count, since the crystal absorbs at or near those wavelengths.", "Sunlight (AM1.5G) offers 6.3 mA/cm² above the band gap of 2.49 eV, of which a film 500 nm thick on a mirror, with no reflection at its front, absorbs 5.3 by direct transitions. With only the radiative loss of a perfect absorber with that gap, a film's efficiency would be 10.6%. That is as uncertain as the absorption near the edge.", "Without the coupling, by the same functional and shift, absorption would reach 1 per μm at 2.96 eV, which is 0.13 eV above its band gap of 2.83 eV; the index at 589 nm would be 2.04; the Abbe number would be 11.7; a film's efficiency would be 5.1%.", "With an empty 5f shell, the real absorption can begin far under HSE06's gap. UO₃'s begins about 1 eV under it (Wei et al., Chem. Sci. 16, 6744, 2025), and uranyl salts absorb from 2.5 eV (Skrodzki et al., Sci. Rep. 8, 11629, 2018), though our HSE06 gives UO₂F₂ a gap of 5.0 eV. The shift exceeds the unshifted direct gap with the coupling, so the strength of the absorption near the edge is uncertain. r²SCAN misplaces the f levels of uranium, so the transitions from or to them are unreliable."]}, "run_times": {"this_property": ["r²SCAN single point, 2 runs (9 atoms): 11 s (30 k-points) and 18 s (150 k-points) on 4 vCPUs (Intel Xeon).", "r²SCAN single point with band energies, 2 runs (9 atoms, 30 k-points): 11 s (bands at 42 k-points) and 25 s (bands at 78 k-points) on 4 vCPUs (Intel Xeon).", "HSE06 single point with band energies (9 atoms, 50 k-points, bands at 6 k-points): 99 s on 16 vCPUs (Intel Xeon).", "r²SCAN+SOC single point with band energies (9 atoms, 30 k-points, with a search for the band edges over many further k-points): 12 s on 16 vCPUs (Intel Xeon).", "r²SCAN+SOC single point with independent-particle optics (9 atoms, 50 k-points, 1,350-point k-mesh for the optics, 122 empty bands): 36 min on 16 vCPUs (Intel Xeon).", "r²SCAN single point with independent-particle optics (9 atoms, 50 k-points, 1,350-point k-mesh for the optics, 97 bands): 54 s on 16 vCPUs (Intel Xeon).", "r²SCAN single point with independent-particle optics (9 atoms, 72 k-points, 36-point k-mesh for the optics, 97 bands, k·p interpolation between the k-points): 31 s on 4 vCPUs (Intel Xeon).", "Together these used 11 vCPU-hours."]}}